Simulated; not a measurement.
{"what": "The least recoil energy that knocks Ti off a surface, as in sputtering and in the ion step of plasma atomic layer etching", "surface": "bare Ti(10-10)", "kick": "It's given to the Ti atom, along the outward normal.", "series": "Other records change the material, its ending, the modifier, its coverage, the kicked atoms or the angle.", "method": "Born–Oppenheimer molecular dynamics in plane-wave PAW DFT, with r²SCAN in VASP, a cutoff of 400 eV and no dipole correction. It has a shifted 2×2 mesh, Gaussian smearing of 0.2 eV, whose free energy it follows, and the PAW file Ti_pv.", "search": "The kicked atoms are given one common velocity, and the rest start still, at 0 K. Velocity Verlet moves them on VASP's forces, with no thermostat and a time step that keeps each move under about 0.1 Å. As bonds stretch, the electrons are solved again from spin-polarised starts, and a lower state is taken. A trial near the threshold then goes back to about where that state became the lower. The energy that it still gains is added to the outward motion of the kicked atoms and their ligands. A trial ends once the leading atom has turned back, or has come clear, with whatever it carries, by 2.5 Å more than the covalent radii's sum and at least 4 Å, or by 0.8 Å less once it's over the whole slab and pulled by under 0.2 eV/Å. One that does neither in 1.6 ps or 700 steps, or that nears the slab's next image, counts as not leaving. One that is clear counts as leaving if it has energy to spare. That is its kinetic energy along the normal, less the binding that remains and the numerical drift of the total energy, of which a hot molecule, or one with atoms that weren't kicked, is charged only its rise's share. The binding comes from the slab and the fragment calculated apart, each neutral and as it stands. Kicks are tried until one that takes it off and one that doesn't lie within 6%. That assumes that a stronger kick never does less, which can fail where the atom runs into others or can take them with it.", "limits": "This is one site and one direction, and counts only the first flight. What leaves is taken to be neutral, and the electrons stay in their lowest state that was found. Their total spin is free to change, which a real flight may be too quick for, and would then cost more. There are no vibrations, which would spread the threshold, and no spin–orbit coupling, which would lower it for a heavy open-shell atom. It isn't the ion energy at which sputtering begins, since an ion passes on only part of its energy, and that has to be turned outwards.", "check_against_measurements": "Three thresholds in r²SCAN were checked against electron-beam damage. A threshold's largest part is the energy to free an atom, which was checked by 24 elements' cohesive energies, without zero-point or spin–orbit terms. In r²SCAN those are a mean of 0.36 eV (6%) off, and the differences between elements 0.51 eV (25%), of which 94% have the right sign. The three thresholds meet the marks that were set beforehand, but those differences miss theirs, of 20%, so a comparison between elemental solids is rough. Ti's own cohesive energy is 4.67 eV, 3.8% under the measured one (Kittel, 2005).", "slab": "Ti₆₄, over 108 Å². The slab was cut from the bulk crystal, with 8 atomic layers. The lowest 2 are held at the bulk's places. Its lattice is r²SCAN+rVV10's, from our DFT code. Its free atoms were relaxed in r²SCAN in VASP, to a largest force of 0.04 eV/Å. The relaxation was local, and in this one cell, so it can miss a reconstruction of the real face.", "threshold_in_r²SCAN": {"no_threshold": "The search was stopped unfinished, for want of computing time. A kick of 7.384 eV took the Ti off, as Ti. The threshold may be much lower."}, "doubts": ["Some of these results are doubtful; see the notes after them."], "the_kicked_atoms": {"about": "In r²SCAN, before the kick. Bonds are judged by distance, up to 1.25 times the covalent radii's sum, but none is counted between a compound's cations, and only one for an H on a non-metal. Bader's charges scatter by about 0.1 e between like atoms.", "kicked_mass_Da": 47.9, "depth_of_the_Ti_under_the_highest_atom_Å": 0.0, "bonds_to_the_rest_Å": {"Ti–Ti": [2.84, 2.84, 2.86, 2.86, 2.86, 2.86, 2.92, 2.93]}, "Bader_charges_e": {"the_kicked_Ti": -0.15, "mean_of_the_atoms_that_hold_it": {"Ti": -0.06}}, "the_slab's_moment_μB": 25.72}, "frozen_removal_energy": {"about": "The energy to take the kicked atoms far away with every atom frozen, theirs and the slab's, as single points on the r²SCAN structure. The slab and the free atoms are each neutral, and each the lowest that a few starting spins led to. The other methods start from r²SCAN's electronic states, and only rVV10 has long-range dispersion. Nothing relaxes, so it's more than a desorption energy.", "eV": {"r²SCAN": 5.06, "r²SCAN+rVV10": 5.31, "PBEsol": 6.48, "RPBE": 5.28}, "the_methods": "agree that it costs energy", "spread_eV": 1.42, "spread_%_of_r²SCAN's": 28.0, "moments_in_r²SCAN_μB": {"free Ti": 4, "the slab that is left": 23.24}, "note": "That is r²SCAN's lowest state of the free atom, but the real one's has 2 unpaired electrons, by ASE's table. The slab that is left has 5.3 μB in PBEsol and 9.7 μB in RPBE."}, "trials_in_r²SCAN": [{"kick_eV": 7.384, "outcome": "Ti leaves", "after_fs": 111, "steps_calculated": 61, "highest_rise_Å": 4.55, "kinetic_energy_along_the_normal_eV": 2.43, "binding_that_remains_eV": 0.34, "spare_eV": 2.12, "drift_of_the_total_energy_%_of_the_kick": -0.3}], "the_slowest_flight_that_left": {"about": "In r²SCAN, after the kick of 7.384 eV. The rise, the kinetic energy and the pull are along the normal, for the centre of mass of the kicked atoms with any ligands that hung on them, less any that have broken away. Their moment is that within the PAW spheres, which hold only part of it.", "columns": ["fs", "rise_Å", "kinetic_energy_eV", "the_cell's_potential_energy_eV", "pull_back_eV_per_Å", "moment_μB"], "rows": [[9.59, 0.52, 7.09, 0.29, 0.86, 1.54], [19.87, 1.06, 6.42, 0.92, 1.6, 1.85], [28.94, 1.51, 5.67, 1.63, 1.71, 1.96], [40.63, 2.04, 4.77, 2.47, 1.68, 2.11], [53.44, 2.58, 3.95, 3.27, 1.41, 2.25], [65.07, 3.02, 3.39, 3.85, 1.1, 2.34], [80.21, 3.56, 2.89, 4.37, 0.72, 2.41], [93.68, 4.01, 2.62, 4.62, 0.5, 2.44], [110.61, 4.55, 2.43, 4.81, 0.18, 2.46]], "hardest_pull_eV_per_Å": 1.72, "at_a_rise_of_Å": 1.33, "as_Ti_comes_clear": {"angle_from_the_normal_deg": 0, "kinetic_energy_of_its_sideways_motion_eV": 0.0, "kinetic_energy_of_the_slab_eV": 0.16, "largest_move_of_an_atom_of_the_slab_Å": 0.16}}, "tests_of_the_method": {"The frozen removal energy in r²SCAN on a shifted 3×4 mesh": {"eV": 5.08, "difference_eV": 0.02, "difference_%": 0.3}}, "structure": {"about": "In Å, with atoms counted from 0.", "cell": [[11.71, 0.0, 0.0], [0.0, 9.253, 0.0], [0.0, 0.0, 22.5]], "symbols": ["Ti", "Ti", "Ti", "Ti", "Ti", "Ti", "Ti", "Ti", "Ti", "Ti", "Ti", "Ti", "Ti", "Ti", "Ti", "Ti", "Ti", "Ti", "Ti", "Ti", "Ti", "Ti", "Ti", "Ti", "Ti", "Ti", "Ti", "Ti", "Ti", "Ti", "Ti", "Ti", "Ti", "Ti", "Ti", "Ti", "Ti", "Ti", "Ti", "Ti", "Ti", "Ti", "Ti", "Ti", "Ti", "Ti", "Ti", "Ti", "Ti", "Ti", "Ti", "Ti", "Ti", "Ti", "Ti", "Ti", "Ti", "Ti", "Ti", "Ti", "Ti", "Ti", "Ti", "Ti"], "positions": [[2.928, 1.157, 2.0], [2.928, 5.783, 2.0], [5.855, 1.157, 2.0], [5.855, 5.783, 2.0], [8.783, 1.157, 2.0], [8.783, 5.783, 2.0], [0.0, 1.157, 2.0], [0.0, 5.783, 2.0], [4.391, 3.47, 2.845], [4.391, 8.097, 2.845], [7.319, 3.47, 2.845], [7.319, 8.097, 2.845], [10.246, 3.47, 2.845], [10.246, 8.097, 2.845], [1.464, 3.47, 2.845], [1.464, 8.097, 2.845], [4.39, 1.155, 4.444], [4.391, 5.785, 4.444], [7.32, 1.155, 4.443], [7.32, 5.785, 4.444], [10.247, 1.155, 4.442], [10.247, 5.785, 4.443], [1.463, 1.155, 4.443], [1.463, 5.785, 4.443], [5.855, 3.47, 5.354], [5.855, 8.096, 5.354], [8.784, 3.471, 5.352], [8.784, 8.096, 5.352], [0.0, 3.47, 5.351], [0.0, 8.097, 5.351], [2.927, 3.47, 5.354], [2.927, 8.097, 5.354], [5.854, 1.155, 7.005], [5.855, 5.785, 7.006], [8.782, 1.154, 7.003], [8.782, 5.786, 7.003], [0.002, 1.155, 7.003], [0.0, 5.785, 7.003], [2.928, 1.155, 7.005], [2.928, 5.785, 7.005], [7.318, 3.471, 7.905], [7.318, 8.096, 7.904], [10.246, 3.471, 7.904], [10.246, 8.096, 7.903], [1.465, 3.47, 7.904], [1.465, 8.097, 7.904], [4.391, 3.47, 7.904], [4.391, 8.096, 7.904], [7.318, 1.155, 9.514], [7.318, 5.785, 9.513], [10.246, 1.155, 9.515], [10.246, 5.785, 9.514], [1.465, 1.155, 9.512], [1.465, 5.785, 9.513], [4.391, 1.154, 9.512], [4.392, 5.785, 9.512], [8.781, 3.471, 10.337], [8.781, 8.096, 10.336], [0.0, 3.471, 10.337], [0.002, 8.096, 10.336], [2.929, 3.471, 10.336], [2.928, 8.096, 10.335], [5.856, 3.471, 10.336], [5.854, 8.096, 10.335]], "held_atoms": [0, 1, 2, 3, 4, 5, 6, 7, 8, 9, 10, 11, 12, 13, 14, 15], "kicked_atoms": [56], "direction_of_the_kick": [0, 0, 1], "moves_of_over_0.2_Å_by_the_end_of_the_trial_at_7.384_eV": {"Ti 56": [0.0, 0.0, 4.55]}}, "notes_on_the_results": {"doubts": ["r²SCAN gives this metal's slab magnetic moments, which the real one probably lacks."]}, "run_times": ["r²SCAN relaxation in VASP, 2 runs (64 atoms): 2,882 to 6,375 s each on 32 vCPUs (Intel Xeon).", "single point in VASP (r²SCAN), 5 runs (63 to 64 atoms): 3,083 to 12,488 s each on 32 vCPUs (AMD EPYC, Intel Xeon).", "single points of a free atom or molecule in VASP, in several spin states (r²SCAN) (1 atoms): 1,972 s on 16 vCPUs (AMD EPYC).", "a leg of a r²SCAN trajectory in VASP, 8 runs (64 atoms): 4,666 to 9,331 s each on 32 vCPUs (AMD EPYC, Intel Xeon).", "single points in VASP (r²SCAN, r²SCAN+rVV10, PBEsol, RPBE), 2 runs (63 to 64 atoms): 4,192 to 6,615 s each on 32 vCPUs (AMD EPYC).", "single points of a free atom or molecule in VASP, in several spin states (r²SCAN, r²SCAN+rVV10, PBEsol, RPBE) (1 atoms): 1,097 s on 16 vCPUs (AMD EPYC).", "r²SCAN single point in VASP, with Bader's charges by critic2 (64 atoms): 3,038 s on 32 vCPUs (Intel Xeon)."]}